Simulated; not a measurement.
{"formula": "Ra2NpAmO6", "space_group": "Fm-3m", "property": "band gap", "method": {"name": "HSE06, without phonons or spin–orbit coupling", "program": "our DFT code", "known_error": "We have no test on such magnets, and in our tests on four magnetic dioxides of actinides HSE06 missed the measured gap by 0.3 eV on average."}, "notes": ["Whether the gap is direct is judged in the zone of the magnetic cell, which is twice as large as the crystal's primitive cell and folds its bands.", "With americium this gap may depend on the code: in our one test, of its diiodide, VASP's was 0.4 eV narrower than our DFT code's.", "HSE06 with spin–orbit coupling isn't set up here for magnets.", "Spin–orbit coupling, which is left out, splits a partly filled f shell, and may change this gap markedly.", "The remaining notes are on the crystal's structure and ground state.", "Nearly all the compounds of Am and Ra from which the hull is built are copies of like elements' compounds, so a missing competing phase is likelier than usual.", "A partly filled 5f shell has several states in r²SCAN, and a calculation can end in one that is up to 0.1 eV per atom above the lowest, with another gap and another ranking of the magnetic orders. In our tests against measurement, r²SCAN bound trivalent americium too weakly, by about 0.8 eV for each Am atom, and tetravalent by 0.4. So it can make americium divalent where it really isn't.", "The ground state's moments on neptunium and americium are the spins alone, without the orbital moments that spin–orbit coupling brings. The real moments on neptunium and americium, and their order, may be quite different, or they may vanish.", "r²SCAN can choose the wrong magnetic order, or give one to a crystal that really has none."], "caution": "Some of these results are doubtful; see the notes after them.", "structure": {"cell": {"a": 8.9}, "sites": [["Ra", "8c", 0.25, 0.25, 0.25], ["Np", "4a", 0, 0, 0], ["Am", "4b", 0.5, 0.5, 0.5], ["O", "24e", 0.241, 0, 0]], "relaxed_in": "r²SCAN", "starting_structure": "a guess, made by putting other elements into another crystal's structure, with its cell estimated from like compounds, by learned potentials and a fit to DFT's volumes"}, "values": {"band_gap_eV": 2.46, "gap_type": "indirect", "least_direct_gap_eV": 2.59, "band_gap_with_spin_orbit_eV": null}, "ground_state": {"method": "r²SCAN", "program": "our DFT code", "energy_above_hull_meV_per_atom": 6, "band_gap_eV": 0.33, "band_gap_with_spin_orbit_eV": 0.0, "magnetic_order": "antiferromagnetic"}, "notes_on_the_results": {"notes": ["HSE06's state is the lower of two that were found with the d or f orbitals filled differently, by 4 meV per atom.", "The remaining notes are on the crystal's structure and ground state.", "In its magnetic order, a distortion strains the crystal by up to 1.2%, which is averaged out in the structure that is given.", "r²SCAN puts the filled 5f levels of neptunium and americium too high and the empty ones too low, so the real gap may be much wider than r²SCAN's, as it was by 1.5 to 2 eV in our tests of three dioxides."]}, "run_times": {"this_property": ["Our DFT code, HSE06 single point with band energies, 2 runs (20 atoms, 18 k-points, bands at 4 k-points, spin-polarised): 9.6 to 15 min each on 32 vCPUs (Intel Xeon).", "Our DFT code, PBEsol+U single point, 7 runs (20 atoms, 8 k-points, spin-polarised): 33 s to 1.8 min each on 4 vCPUs (Intel Xeon), summing to 6.6 min.", "Our DFT code, PBEsol+U search for the lowest filling of the orbitals (20 atoms, 8 k-points, spin-polarised, light settings): 3.3 min on 4 vCPUs (Intel Xeon).", "Together these used 14 vCPU-hours."]}}